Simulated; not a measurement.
{"material": "Sr(111) on Mo₂C(101) (ζ-Fe₂N structure)", "family": "metal films on conducting carbides and nitrides", "design": {"metal": "Sr(111)", "substrate": "Mo2C(101)"}, "interface": "Sr(111) on Mo₂C(101) (ζ-Fe₂N structure)", "metal_structure": "fcc", "model": "A clean film on a clean face, at 0 K. It is strained to a common cell with at least six of its atoms to a layer, and never to a smaller one or a multiple of that, even where the two lattices match, so it usually meets the face at many different sites. The work of adhesion is the work to part them, or twice the metal's surface energy if that is less. The contact angle follows from it by the Young–Dupré equation.", "method": "r²SCAN+rVV10 with PAW, in the DFT code. The learned potential PET-MAD searched for the face's reconstruction and the film's placing, and DFT relaxed the lowest that it found, with the ceramic's lower half held and the film's outer layers rigid. There is no dipole correction. The search had left different reconstructions on the slab's top and its underside, and the film was laid on each. The first is the top's, and the second is the underside's, copied to the top. The work is counted from the more stable interface, which is the second, to the lower of the two bare slabs and of the two free films. The structures, the distances and the work before the sides relax are that interface's. The ceramic's surface energy is that of a slab with the lower of those two reconstructions on both sides, by r²SCAN+rVV10, with its own PAW datasets and a smooth cutoff centred on 450 eV. Each material's crystal, the ceramic's surface energy and the metal's were calculated once beforehand, and aren't among this design's timed runs. The crystals are from the DFT code, and a surface energy whose method isn't given above is from the DFT code.", "check_against_measurements": {"summary": "The work of adhesion was compared with published wetting, mostly read at second hand (Samsonov 1980, Xiao 1996, Nicholas 1998, Frage 2002, and others). Nearly all is of liquid drops, whose works were divided by 0.78, the median ratio of the liquids' measured tensions to the calculated surface energies. Only six pairs on these crystals were scored, too few for a verdict. Changes between Ag, Cu, Co and Ni on TiN were 0.89 J/m² off, against 1.68 for predicting none. The one change of substrate was 2.7 J/m² off, against a single doubtful angle for Co on ZrN, so the least change is supported only for a change of metal. On TiN and TiC, Ag, Cu, Co and Sn came out 0.5 to 1.2 J/m² too high. Pairs that reacted in the laboratory or were disputed were left out, though some are allowed here, such as Co on TiC. The angle was not scored, and the height is unchecked. Those six are all on the rock salt structure. Two that were found later, Cu on Mo₂C and Ag on Ti₂SnC, were missed by 0.1 and 0.2 J/m². The second was calculated to wet fully, so its value is just twice silver's surface energy. The other structures are unchecked, as are films of Sb, Bi and compounds.", "properties": {"work of adhesion": {"bar": "missed, with an error in a change of 1.30 J/m² where at most 0.45 was allowed, on 4 independent changes where 8 were needed", "least_change_taken_as_resolved": "1.5 J/m²"}}}, "caution": "Some of these results are doubtful; see the notes after them.", "work_of_adhesion_J_per_m2": 0.86, "work_to_part_J_per_m2": 2.1, "work_to_part_before_sides_relax_J_per_m2": 2.24, "work_to_part_by_PET_MAD_J_per_m2": 1.81, "given_back_as_sides_relax_J_per_m2": {"film": 0.08, "ceramic": 0.05}, "contact_angle_degrees": 0, "metal_surface_energy_J_per_m2": 0.43, "ceramic_surface_energy_mean_of_both_faces_J_per_m2": 3.02, "first_layer_above_highest_ceramic_atom_angstrom": 2.27, "first_layer_to_nearest_ceramic_atom": {"Sr–Mo": {"least_angstrom": 2.96, "mean_angstrom": 3.2, "film_atoms": 8, "film_atoms_near_the_least": 7, "near_means_within_angstrom": 0.35}, "Sr–C": {"least_angstrom": 2.55, "mean_angstrom": 2.72, "film_atoms": 8, "film_atoms_near_the_least": 6, "near_means_within_angstrom": 0.35}}, "in_the_top_angstrom_of_a_cell_of_the_bare_face": "4 Mo and 3 C, for the reconstruction under the film", "area_angstrom2": 127.2, "film_principal_strains": [0.0561, -0.0551], "angle_as_laid_between_film_shortest_in_plane_bond_and_face_shortest_repeat_degrees": 0.0, "k_mesh": [4, 2, 1], "crystals": ["Mo₂C is indexed in Pbcn, with a = 4.718 Å, b = 6.040 Å, c = 5.197 Å, as DFT relaxed it. It started from the Materials Project's entry mp-1552, which PET-MAD relaxed first."], "structure_relaxed_by_PET_MAD": {"cell_angstrom": [[-7.02, 0.0, 0.0], [0.0, -18.12, 0.0], [0.0, 0.0, 33.017]], "elements": ["Mo", "Mo", "Mo", "Mo", "Mo", "Mo", "C", "C", "C", "C", "C", "C", "Mo", "Mo", "Mo", "Mo", "Mo", "Mo", "Mo", "Mo", "Mo", "Mo", "Mo", "Mo", "C", "C", "C", "C", "C", "C", "Mo", "Mo", "Mo", "Mo", "Mo", "Mo", "Mo", "Mo", "Mo", "Mo", "Mo", "Mo", "C", "C", "C", "C", "C", "C", "Mo", "Mo", "Mo", "Mo", "Mo", "Mo", "Mo", "Mo", "Mo", "Mo", "Mo", "Mo", "C", "C", "C", "C", "C", "C", "Mo", "Mo", "Mo", "Mo", "Mo", "Mo", "Mo", "Mo", "Mo", "Mo", "Mo", "Mo", "C", "C", "C", "C", "C", "C", "Mo", "Mo", "Mo", "Mo", "Mo", "Mo", "Mo", "Mo", "Mo", "Mo", "Mo", "Mo", "C", "C", "C", "C", "C", "C", "Mo", "Mo", "Mo", "Mo", "Mo", "Mo", "Sr", "Sr", "Sr", "Sr", "Sr", "Sr", "Sr", "Sr", "Sr", "Sr", "Sr", "Sr", "Sr", "Sr", "Sr", "Sr", "Sr", "Sr", "Sr", "Sr", "Sr", "Sr", "Sr", "Sr", "Sr", "Sr", "Sr", "Sr", "Sr", "Sr", "Sr", "Sr"], "positions_angstrom": [[-6.094, -8.302, 5.5], [-6.094, -2.262, 5.5], [-6.094, -14.342, 5.5], [-6.236, -11.321, 5.655], [-6.236, -5.281, 5.655], [-6.236, -17.361, 5.655], [-1.283, -11.378, 5.688], [-1.283, -5.338, 5.688], [-1.283, -17.418, 5.688], [-4.729, -9.807, 5.515], [-4.729, -3.767, 5.515], [-4.729, -15.847, 5.515], [-3.352, -11.323, 6.053], [-3.352, -5.283, 6.053], [-3.352, -17.363, 6.053], [-3.399, -8.304, 6.266], [-3.399, -2.264, 6.266], [-3.399, -14.344, 6.266], [-1.224, -9.769, 7.119], [-1.224, -3.729, 7.119], [-1.224, -15.809, 7.119], [-1.192, -6.74, 7.238], [-1.192, -0.7, 7.238], [-1.192, -12.78, 7.238], [-4.725, -6.781, 5.513], [-4.725, -0.741, 5.513], [-4.725, -12.821, 5.513], [-6.771, -8.296, 7.381], [-6.771, -2.256, 7.381], [-6.771, -14.335, 7.381], [-5.303, -6.77, 7.677], [-5.303, -0.73, 7.677], [-5.303, -12.81, 7.677], [-5.309, -9.838, 7.677], [-5.309, -3.798, 7.677], [-5.309, -15.878, 7.677], [-3.107, -8.266, 8.815], [-3.107, -2.226, 8.815], [-3.107, -14.306, 8.815], [-3.076, -11.364, 8.804], [-3.076, -5.324, 8.804], [-3.076, -17.404, 8.804], [-5.149, -11.341, 9.147], [-5.149, -5.301, 9.147], [-5.149, -17.381, 9.147], [-1.639, -9.799, 9.147], [-1.639, -3.759, 9.147], [-1.639, -15.839, 9.147], [-0.207, -11.344, 9.407], [-0.207, -5.304, 9.407], [-0.207, -17.384, 9.407], [-0.174, -8.324, 9.443], [-0.174, -2.284, 9.443], [-0.174, -14.364, 9.443], [-4.991, -9.784, 10.564], [-4.994, -3.755, 10.583], [-4.997, -15.834, 10.581], [-4.978, -6.764, 10.613], [-4.974, -0.725, 10.608], [-4.976, -12.806, 10.613], [-0.07, -6.789, 10.862], [-0.066, -0.751, 10.853], [-0.07, -12.83, 10.862], [-3.544, -8.296, 10.903], [-3.554, -2.261, 10.908], [-3.554, -14.345, 10.912], [-2.152, -6.746, 11.233], [-2.15, -0.718, 11.226], [-2.154, -12.797, 11.234], [-2.111, -9.826, 11.203], [-2.112, -3.776, 11.201], [-2.123, -15.879, 11.201], [-6.93, -8.289, 12.306], [-6.913, -2.238, 12.304], [-6.906, -14.315, 12.325], [-6.93, -11.316, 12.302], [-6.905, -5.297, 12.327], [-6.917, -17.372, 12.299], [-0.455, -11.319, 14.521], [-0.469, -5.308, 14.489], [-0.474, -17.383, 14.506], [-5.46, -9.813, 12.612], [-5.462, -3.766, 12.647], [-5.463, -15.864, 12.645], [-3.999, -11.345, 12.876], [-4.005, -5.293, 12.91], [-4.021, -17.396, 12.902], [-3.98, -8.332, 12.936], [-3.983, -2.292, 12.945], [-3.98, -14.391, 12.953], [-1.805, -9.815, 13.892], [-1.795, -3.792, 13.83], [-1.792, -15.844, 13.827], [-1.832, -6.806, 14.025], [-1.824, -0.757, 14.002], [-1.831, -12.819, 14.019], [-3.876, -6.756, 14.369], [-3.846, -0.743, 14.461], [-3.873, -12.83, 14.359], [-0.45, -8.316, 14.526], [-0.466, -2.258, 14.509], [-0.467, -14.325, 14.488], [-5.949, -6.815, 14.433], [-5.913, -0.748, 14.401], [-5.944, -12.808, 14.421], [-6.03, -9.823, 14.505], [-6.116, -3.756, 14.54], [-6.122, -15.886, 14.537], [-10.778, -2.752, 16.427], [-7.346, -0.754, 17.098], [-10.891, -7.769, 16.729], [-7.36, -5.31, 17.16], [-10.888, -11.842, 16.721], [-7.488, -9.792, 17.112], [-10.766, -16.857, 16.399], [-7.354, -14.3, 17.153], [-6.682, -2.998, 20.62], [-10.225, -0.75, 20.43], [-6.694, -7.558, 20.638], [-10.243, -5.262, 20.418], [-6.693, -12.064, 20.634], [-10.229, -9.811, 20.508], [-6.684, -16.624, 20.614], [-10.245, -14.364, 20.411], [-9.571, -3.017, 24.016], [-6.061, -0.752, 24.016], [-9.571, -7.547, 24.016], [-6.061, -5.282, 24.016], [-9.571, -12.077, 24.016], [-6.061, -9.812, 24.016], [-9.571, -16.607, 24.016], [-6.061, -14.342, 24.016], [-11.911, -3.017, 27.518], [-8.401, -0.752, 27.518], [-11.911, -7.547, 27.518], [-8.401, -5.282, 27.518], [-11.911, -12.077, 27.518], [-8.401, -9.812, 27.518], [-11.911, -16.607, 27.518], [-8.401, -14.342, 27.518]]}, "structure_relaxed_by_DFT": {"cell_angstrom": [[-7.02, 0.0, 0.0], [0.0, -18.12, 0.0], [0.0, 0.0, 33.017]], "elements": ["Mo", "Mo", "Mo", "Mo", "Mo", "Mo", "C", "C", "C", "C", "C", "C", "Mo", "Mo", "Mo", "Mo", "Mo", "Mo", "Mo", "Mo", "Mo", "Mo", "Mo", "Mo", "C", "C", "C", "C", "C", "C", "Mo", "Mo", "Mo", "Mo", "Mo", "Mo", "Mo", "Mo", "Mo", "Mo", "Mo", "Mo", "C", "C", "C", "C", "C", "C", "Mo", "Mo", "Mo", "Mo", "Mo", "Mo", "Mo", "Mo", "Mo", "Mo", "Mo", "Mo", "C", "C", "C", "C", "C", "C", "Mo", "Mo", "Mo", "Mo", "Mo", "Mo", "Mo", "Mo", "Mo", "Mo", "Mo", "Mo", "C", "C", "C", "C", "C", "C", "Mo", "Mo", "Mo", "Mo", "Mo", "Mo", "Mo", "Mo", "Mo", "Mo", "Mo", "Mo", "C", "C", "C", "C", "C", "C", "Mo", "Mo", "Mo", "Mo", "Mo", "Mo", "Sr", "Sr", "Sr", "Sr", "Sr", "Sr", "Sr", "Sr", "Sr", "Sr", "Sr", "Sr", "Sr", "Sr", "Sr", "Sr", "Sr", "Sr", "Sr", "Sr", "Sr", "Sr", "Sr", "Sr", "Sr", "Sr", "Sr", "Sr", "Sr", "Sr", "Sr", "Sr"], "positions_angstrom": [[-6.094, -8.302, 5.5], [-6.094, -2.262, 5.5], [-6.094, -14.342, 5.5], [-6.236, -11.321, 5.655], [-6.236, -5.281, 5.655], [-6.236, -17.361, 5.655], [-1.283, -11.378, 5.688], [-1.283, -5.338, 5.688], [-1.283, -17.418, 5.688], [-4.729, -9.807, 5.515], [-4.729, -3.767, 5.515], [-4.729, -15.847, 5.515], [-3.352, -11.323, 6.053], [-3.352, -5.283, 6.053], [-3.352, -17.363, 6.053], [-3.399, -8.304, 6.266], [-3.399, -2.264, 6.266], [-3.399, -14.344, 6.266], [-1.224, -9.769, 7.119], [-1.224, -3.729, 7.119], [-1.224, -15.809, 7.119], [-1.192, -6.74, 7.238], [-1.192, -0.7, 7.238], [-1.192, -12.78, 7.238], [-4.725, -6.781, 5.513], [-4.725, -0.741, 5.513], [-4.725, -12.821, 5.513], [-6.771, -8.296, 7.381], [-6.771, -2.256, 7.381], [-6.771, -14.335, 7.381], [-5.303, -6.77, 7.677], [-5.303, -0.73, 7.677], [-5.303, -12.81, 7.677], [-5.309, -9.838, 7.677], [-5.309, -3.798, 7.677], [-5.309, -15.878, 7.677], [-3.107, -8.266, 8.815], [-3.107, -2.226, 8.815], [-3.107, -14.306, 8.815], [-3.076, -11.364, 8.804], [-3.076, -5.324, 8.804], [-3.076, -17.404, 8.804], [-5.149, -11.341, 9.147], [-5.149, -5.301, 9.147], [-5.149, -17.381, 9.147], [-1.639, -9.799, 9.147], [-1.639, -3.759, 9.147], [-1.639, -15.839, 9.147], [-0.207, -11.344, 9.407], [-0.207, -5.304, 9.407], [-0.207, -17.384, 9.407], [-0.174, -8.324, 9.443], [-0.174, -2.284, 9.443], [-0.174, -14.364, 9.443], [-5.014, -9.766, 10.559], [-5.026, -3.734, 10.574], [-5.022, -15.816, 10.578], [-4.981, -6.763, 10.618], [-4.987, -0.717, 10.623], [-4.976, -12.798, 10.623], [-0.068, -6.788, 10.867], [-0.073, -0.749, 10.864], [-0.066, -12.827, 10.869], [-3.54, -8.306, 10.912], [-3.552, -2.27, 10.905], [-3.55, -14.351, 10.914], [-2.136, -6.754, 11.222], [-2.147, -0.715, 11.207], [-2.139, -12.797, 11.224], [-2.075, -9.847, 11.23], [-2.088, -3.804, 11.223], [-2.091, -15.888, 11.219], [-6.932, -8.303, 12.307], [-6.941, -2.246, 12.317], [-6.917, -14.322, 12.325], [-6.95, -11.312, 12.31], [-6.928, -5.297, 12.333], [-6.955, -17.38, 12.329], [-0.464, -11.306, 14.5], [-0.498, -5.288, 14.468], [-0.506, -17.373, 14.522], [-5.47, -9.815, 12.594], [-5.485, -3.767, 12.638], [-5.488, -15.869, 12.639], [-4.04, -11.373, 12.794], [-4.031, -5.306, 12.825], [-4.052, -17.417, 12.823], [-4.002, -8.334, 12.93], [-4.013, -2.293, 12.924], [-4.001, -14.399, 12.937], [-1.865, -9.805, 13.815], [-1.845, -3.775, 13.786], [-1.846, -15.836, 13.773], [-1.852, -6.802, 13.971], [-1.838, -0.743, 13.955], [-1.851, -12.808, 13.976], [-3.899, -6.667, 14.378], [-3.84, -0.702, 14.49], [-3.899, -12.807, 14.362], [-0.468, -8.327, 14.507], [-0.497, -2.254, 14.51], [-0.497, -14.34, 14.466], [-5.988, -6.802, 14.412], [-5.908, -0.749, 14.372], [-5.99, -12.826, 14.412], [-6.04, -9.812, 14.5], [-6.144, -3.745, 14.544], [-6.151, -15.887, 14.544], [-10.72, -2.711, 16.404], [-7.36, -0.807, 17.032], [-10.93, -7.731, 16.712], [-7.46, -5.367, 17.108], [-10.946, -11.876, 16.736], [-7.611, -9.815, 17.014], [-10.722, -16.852, 16.393], [-7.449, -14.212, 17.106], [-6.803, -3.0, 20.552], [-10.3, -0.744, 20.365], [-6.816, -7.58, 20.579], [-10.342, -5.268, 20.378], [-6.817, -12.032, 20.588], [-10.314, -9.804, 20.471], [-6.795, -16.615, 20.528], [-10.333, -14.34, 20.382], [-9.559, -3.012, 23.979], [-6.049, -0.747, 23.979], [-9.559, -7.542, 23.979], [-6.049, -5.277, 23.979], [-9.559, -12.072, 23.979], [-6.049, -9.807, 23.979], [-9.559, -16.602, 23.979], [-6.049, -14.337, 23.979], [-11.899, -3.012, 27.481], [-8.389, -0.747, 27.481], [-11.899, -7.542, 27.481], [-8.389, -5.277, 27.481], [-11.899, -12.072, 27.481], [-8.389, -9.807, 27.481], [-11.899, -16.602, 27.481], [-8.389, -14.337, 27.481]]}, "work_of_adhesion_is_capped": "The calculated work to part is larger than the metal's own work of cohesion, so the work of adhesion is the latter. The work to part is the interface's, and a margin of under about 0.1 J/m² doesn't settle which would break first.", "notes_on_the_results": {"warnings": ["The face's reconstructions come from short searches, so the film or the bare face may prefer yet another."]}, "run_times": ["search of a film's placings with PET-MAD (140 atoms): 128 s on 16 vCPUs (Intel Xeon).", "r²SCAN+rVV10 relaxation of a slab, 5 runs (32 to 140 atoms): 57 to 729 s each on 16 vCPUs (AMD EPYC, Intel Xeon).", "r²SCAN+rVV10 single point of a bare slab, 2 runs (108 atoms): 116 to 130 s each on 16 vCPUs (Intel Xeon).", "r²SCAN+rVV10 single point of a bare film in the DFT code, 2 runs (32 atoms): 28 to 50 s each on 16 vCPUs (AMD EPYC, Intel Xeon).", "r²SCAN+rVV10 single point of a joined cell, 2 runs (140 atoms): 157 to 166 s each on 16 vCPUs (AMD EPYC, Intel Xeon).", "search of a film's placings with PET-MAD (140 atoms): 154 s on 16 vCPUs (AMD EPYC).", "r²SCAN+rVV10 relaxation of a joined cell (140 atoms): 1,555 s on 16 vCPUs (Intel Xeon).", "r²SCAN+rVV10 relaxation of a bare slab, 2 runs (108 atoms): 283 to 492 s each on 16 vCPUs (AMD EPYC, Intel Xeon).", "r²SCAN+rVV10 relaxation of a bare film in the DFT code, 2 runs (32 atoms): 129 to 419 s each on 16 vCPUs (Intel Xeon)."]}